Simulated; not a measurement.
{"formula": "CaScPd2Ga2", "space_group": "P-3m1", "property": "orbital make-up of the electronic states", "method": {"name": "r²SCAN, with Löwdin's projections of the states", "program": "our DFT code", "known_error": "In our tests on 61 crystals, our DFT code and VASP agreed within 0.05 eV on a centre and 1 point on a share nine times in ten, but another choice of orbitals often changes a share by 10 to 60% of itself, and typically moves a centre by 0.1 eV, or by 0.3 for an early metal's d and 0.7 for a metal's p."}, "notes": ["Our DFT code projects the states on free atoms' orbitals, made orthogonal by Löwdin's method, and our own script averages over energy, so counts and shares are approximate.", "A shell's centre is the mean energy of the middle 80% of its filled states, over all its element's atoms, and its marks are the means around their 10% and 90% points. Its count includes its share of the bonds, so a formally empty shell has one too.", "Energies are from the Fermi level, and states are counted down to −12 eV, or −17 for Sc 3d, Ga 4s and Ga 4p. A shell may have gaps between its marks, so its centre is a mean and needn't be a level. Weight in a distant band can pull a mark far out, and the centre too.", "Densities of states are of both spins, and are converged to about 5%, except beside narrow peaks and in dips. Those at the Fermi level are averaged over about 0.1 eV, so beside a steep edge they take in its tail.", "The rest of the states lies in shells that aren't named, such as most elements' outer s, or in no orbital, as between the atoms. Most metals' empty p shells aren't projected on, so their neighbours' counts and shares take in part of that weight.", "The empty d shell of Ca is projected on for the shares, and not for the counts.", "The d shells of Ca and Sc are wide enough to take in part of the neighbours' states, so their weight in the filled states and at the Fermi level can be too high."], "values": {"filled_shells": {"Sc 3d": {"electrons_per_atom": 1.8, "centre_eV": -2.14, "lower_mark_eV": -5.8, "upper_mark_eV": -0.2}, "Pd 4d": {"electrons_per_atom": 9.3, "centre_eV": -3.33, "lower_mark_eV": -4.4, "upper_mark_eV": -2.2}, "Ga 4s": {"electrons_per_atom": 1.4, "centre_eV": -6.31, "lower_mark_eV": -7.9, "upper_mark_eV": -1.7}, "Ga 4p": {"electrons_per_atom": 2.5, "centre_eV": -2.24, "lower_mark_eV": -4.6, "upper_mark_eV": -0.2}}, "states_at_the_fermi_level_per_eV_per_atom": 0.6, "mean_states_per_eV_per_atom_in_ranges_from_the_fermi_level": {"−1.5 to 0 eV": 0.49, "−0.3 to 0 eV": 0.64, "0 to 0.3 eV": 0.55, "0 to 1.5 eV": 0.43}, "shares_at_the_fermi_level_percent": {"Ga 4p": 48, "Sc 3d": 22, "Pd 4d": 12, "Ca 3d": 9, "Ga 4s": 2, "the rest": 7}, "states_at_the_fermi_level_per_eV_per_atom_of_its_element": {"Ca 3d": 0.31, "Sc 3d": 0.8, "Pd 4d": 0.22, "Ga 4s": 0.031, "Ga 4p": 0.86}}, "structure": {"cell": {"a": 4.397, "c": 6.985}, "sites": [["Ca", "1a", 0, 0, 0], ["Sc", "1b", 0, 0, 0.5], ["Pd", "2d", "1/3", "2/3", 0.301], ["Ga", "2d", "1/3", "2/3", 0.7077]], "relaxed_in": "r²SCAN", "starting_structure": "a calculated one from the Alexandria database"}, "ground_state": {"method": "r²SCAN", "program": "our DFT code", "energy_above_hull_meV_per_atom": 14, "magnetic_order": "none"}, "notes_on_the_results": {"notes": ["Within 1.5 eV of the Fermi level the density of states, per eV and atom and averaged over about 0.1 eV, is highest (0.77) at −0.40 eV. It stays above half of that from −0.78 to +0.78 eV. Within 1.5 eV of the Fermi level it is lowest (0.31) at +1.15 eV."]}, "run_times": {"this_property": ["Our DFT code, r²SCAN single point with density of states, 2 runs (6 atoms, 405 k-points, 2,890-point k-mesh for the density of states): 12 to 13 s each on 16 vCPUs (AMD EPYC).", "Of these, the runs added for the analysis of the shells (methods run: r²SCAN) used 3.2 vCPU-minutes.", "Of these, the runs added for the analysis of the Fermi level (methods run: r²SCAN) used 3.5 vCPU-minutes.", "A calculation may also rest on runs that weren't added for it."]}}